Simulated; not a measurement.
{"formula": "Li3Cu4SnO8", "space_group": "C2/m", "property": "electric field gradients and quadrupole couplings", "method": {"name": "r²SCAN", "program": "dft", "known_error": "In our tests on 74 crystals, none a known magnet or with a U, 83 quadrupole couplings lay typically 10% from the measured ones, but small ones can be far off, and in four salts with nearly degenerate d orbitals Fe's Mössbauer splittings were mostly 1.6 to 3 times too large."}, "notes": ["The gradients are for atoms at rest. Vzz is the tensor's principal value of largest size. A coupling is the size of eQVzz/h, for the isotope's tabulated quadrupole moment Q (Stone, IAEA, INDC(NDS)-0833, 2021). A site's number counts its element's sites in the structure's order.", "Spin–orbit coupling is left out, which can move the gradients at and beside Sn. In our tests it moved some heavy elements' by next to nothing, and Bi's in Bi₂Se₃ by over half.", "The remaining notes are on the crystal's structure and ground state.", "Without a U, r²SCAN can turn an insulating oxide or halide with moments into a metal.", "r²SCAN can give a metal moments that are too large, or that the real one lacks, and can choose the wrong order."], "caution": "Some of these results are doubtful; see the notes after them.", "structure": {"cell": {"a": 10.945, "b": 5.725, "c": 5.731, "beta": 120.13}, "sites": [["Li", "2a", 0, 0, 0], ["Li", "4f", 0.25, 0.25, 0.5], ["Cu", "2b", 0, 0.5, 0], ["Cu", "2c", 0, 0, 0.5], ["Cu", "4e", 0.25, 0.25, 0], ["Sn", "2d", 0, 0.5, 0.5], ["O", "4i", 0.2025, 0, 0.7374], ["O", "4i", 0.28, 0, 0.2507], ["O", "8j", 0.0257, 0.2639, 0.2588]], "relaxed_in": "r²SCAN", "starting_structure": "a calculated one from the Materials Project"}, "values": {"sites": {"Li1": {"Vzz_1e21_V_per_m2": 0.26, "asymmetry": 0.12, "isotope": "7Li", "quadrupole_coupling_size_MHz": 0.255, "highest_NQR_line_MHz": 0.128}, "Li2": {"Vzz_1e21_V_per_m2": -0.09, "asymmetry": 0.11, "isotope": "7Li", "quadrupole_coupling_size_MHz": 0.084, "highest_NQR_line_MHz": 0.042}, "Cu1": {"Vzz_1e21_V_per_m2": -8.6, "asymmetry": 0.05, "Vzz_axis": "at 89° to its shortest bond (to O)", "isotope": "63Cu", "quadrupole_coupling_size_MHz": 45.8, "highest_NQR_line_MHz": 22.9}, "Cu2": {"Vzz_1e21_V_per_m2": 6.12, "asymmetry": 0.12, "Vzz_axis": "towards a neighbouring O", "isotope": "63Cu", "quadrupole_coupling_size_MHz": 32.6, "highest_NQR_line_MHz": 16.3}, "Cu3": {"Vzz_1e21_V_per_m2": -9.83, "asymmetry": 0.19, "Vzz_axis": "at 90° to its shortest bond (to O)", "isotope": "63Cu", "quadrupole_coupling_size_MHz": 52.3, "highest_NQR_line_MHz": 26.3}, "Sn": {"Vzz_1e21_V_per_m2": -6.15, "asymmetry": 0.35}, "O1": {"Vzz_1e21_V_per_m2": -6.37, "asymmetry": 0.18, "isotope": "17O", "quadrupole_coupling_size_MHz": 3.94, "highest_NQR_line_MHz": 1.17}, "O2": {"Vzz_1e21_V_per_m2": -3.79, "asymmetry": 0.57, "isotope": "17O", "quadrupole_coupling_size_MHz": 2.35, "highest_NQR_line_MHz": 0.667}, "O3": {"Vzz_1e21_V_per_m2": 8.7, "asymmetry": 0.95, "isotope": "17O", "quadrupole_coupling_size_MHz": 5.39, "highest_NQR_line_MHz": 1.44}}}, "ground_state": {"method": "r²SCAN", "program": "dft", "energy_above_hull_meV_per_atom": 53, "magnetic_order": "antiferromagnetic", "kind_of_order_is_decided_in_this_method": false}, "notes_on_the_results": {"notes": ["By Löwdin's projections, Cu1's d orbitals hold 9.31 electrons, and dxy + dx²−y² − (dxz + dyz)/2 − dz² is −0.55, with z along the axis of Vzz; Cu2's d orbitals hold 9.28 electrons, and dxy + dx²−y² − (dxz + dyz)/2 − dz² is +0.37, with z along the axis of Vzz; Cu3's d orbitals hold 9.29 electrons, and dxy + dx²−y² − (dxz + dyz)/2 − dz² is −0.59, with z along the axis of Vzz. These counts move charge from anions to cations, so they compare only between sites with like neighbours, and to about 0.03 electron. A positive imbalance makes Vzz more positive, but uneven p orbitals, which aren't counted, often outweigh it.", "At Li1, Li2, Sn, O1, O2 and O3, a coarser mesh of k-points may change the gradient by up to a quarter, or by 0.04 × 10²¹ V/m² where it is small.", "The gradients are those of the magnetic state, whose order, uneven filling of the orbitals or slight distortion can give a site a gradient or an asymmetry that the structure's symmetry forbids. Where it makes a site's atoms differ, the largest is given. Vzz runs from −6.37 to −5.35 at O1. An NQR line leaves out the hyperfine field of that order, which would split it.", "Where the asymmetry is near 1, Vzz's sign and axis say little.", "The remaining notes are on the crystal's structure and ground state.", "The magnetic order is undecided, since the lowest states are too close to rank with confidence.", "In its magnetic order, a distortion shifts atoms by up to 0.01 Å, which is averaged out in the structure that is given."]}, "run_times": {"this_property": ["r²SCAN single point with electric field gradients, 2 runs (32 atoms, spin-polarised): 88 s (168 k-points) and 6.4 min (336 k-points) on 16 vCPUs.", "r²SCAN single point (32 atoms, 288 k-points, spin-polarised): 6.0 min on 16 vCPUs (Intel Xeon).", "Together these used 3.7 vCPU-hours."]}}